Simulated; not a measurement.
{"reaction": "Mn(tfac)2 → Mn(tfac) + tfac", "what": "Loss of tfac from bis(trifluoroacetylacetonato)manganese as a radical, in the gas", "ligands": {"tfac": "trifluoroacetylacetonato"}, "about": "Each species is calculated as one uncharged molecule in vacuum, in its lowest form found, whatever its form in a real solid, liquid or vapour. Molecules are chosen to fill series, and some have never been made.", "series": ["Loss of tfac from M(tfac)2 as a radical, in the gas", "Loss of X from MnX2 as a radical, in the gas"], "method": {"program": "The DFT code, in Gaussian basis sets, with all electrons and scalar relativity (X2C).", "structures": "Shapes, conformers and spins were searched with the learned potential OrbMol-v2. The lowest few of each spin were then relaxed in PBE0-D3(BJ), which also gave the harmonic vibrations. That used x2c-TZVPPall on C and H, and the energies' basis on other atoms.", "energies": "Single points on those structures, each with a search for lower electronic states, in x2c-TZVPPall (quadruple zeta from K on) with added diffuse functions, and with no counterpoise correction. Open shells are unrestricted, and so is a singlet where that lowers it. Each species has the spin that is lowest in ωB97M-V, which is the main method. ωB97M(2) is a double hybrid. Its second-order term can fail badly for a partly filled d shell, above all in the first row.", "thermal_terms": "An ideal gas at 1 bar, of rigid rotors with PBE0-D3(BJ)'s unscaled harmonic vibrations. The entropy of modes under about 100 cm⁻¹ is damped by Grimme's formula. Only one conformer counts, so entropies and free energies of floppy molecules are rough. All the methods share these terms, and the spin–orbit shift.", "charges_and_bond_orders": "Intrinsic charges and spin populations come from the DFT code's own form of intrinsic atomic orbitals, and bond orders are Wiberg–Mayer indices in similar orbitals.", "spin_orbit_coupling": "Only degenerate radicals' first-order lowering is counted, from their PBE0 orbitals, or for a free atom from the DFT code's built-in PBE atom."}, "check_against_measurements": "This reaction counts as unchecked, as the check had too few cases like it. On 30 measured transition metals' bond enthalpies (nearly all to F, Cl or methyl, and none of them to Zr or Hf), ωB97M-V is off by a mean of 18 kJ/mol (4.8%), and passes the marks that were set beforehand.", "check_of_the_search": "Of 139 random reactions that were searched again, with 2.5 times the effort and other random starts, 0 of 263 species and 2 of 32 saddles came out over 4 kJ/mol lower. The largest fall in a barrier was 41 kJ/mol (13%). The reaction enthalpies moved by a mean of 0.1 kJ/mol (0.04%). That leaves out 1 whose repeat hadn't ended.", "products_less_reactants": {"enthalpy_at_298_K_kJ_per_mol": {"ωB97M-V": 460.4, "PBE0-D3(BJ)": 443.7, "r²SCAN-D4": 441.3, "ωB97M(2)": 450.1}, "agreement": "The 4 values agree on its sign. They span 19 kJ/mol, or 4% of ωB97M-V's.", "its_parts_kJ_per_mol": {"ωB97M-V electronic energy": 470.4, "spin–orbit shift": 0.0, "PBE0-D3(BJ) zero-point energy": -9.7, "heating to 298 K": -0.3}, "PBE0-D3(BJ)_entropy_at_298_K_J_per_mol_K": 203, "ωB97M-V_Gibbs_energy_at_1_bar_kJ_per_mol": {"298 K": 400, "500 K": 356, "700 K": 312}, "D3(BJ)_dispersion's_part_of_PBE0's_value_kJ_per_mol": 11.1}, "the_broken_bond_in_PBE0-D3(BJ)": {"ligand": "tfac", "binds": "by 2 of its 2 possible donor atoms", "distances_Å": {"Mn–O": [2.025, 2.027]}, "sum_of_those_bonds'_orders": 0.55, "ligand's_intrinsic_charge_e": -0.71, "ligand's_Bader_charge_e": -0.78, "electronic_energy_to_part_the_unrelaxed_fragments_kJ_per_mol": 504, "their_relaxation_afterwards_kJ_per_mol": {"the rest": -1, "the ligand": -49}}, "ceilings_on_the_rate": {"method": "A rough ceiling, as no path was searched: the equilibrium constant, times the rate at which the two products would rejoin if every collision of hard spheres 5 Å across did so, and at most kT/h. A barrier to rejoining, a change of spin or the need to line up makes the real rate lower, perhaps by powers of ten. It's the forward rate alone, in the high-pressure limit, so a small molecule at a reactor's pressure can be far slower, and a surface far faster. The rates aren't checked against measurements, and an error of 10 kJ/mol changes one 8-fold at 300 °C. The methods share their entropies, whose error can be tenfold too, and isn't in the spread.", "200 °C": {"log10_of_the_rate_per_s": {"ωB97M-V": -30.3, "PBE0-D3(BJ)": -28.5, "r²SCAN-D4": -28.2, "ωB97M(2)": -29.2}, "spread_across_methods_in_powers_of_ten": 2.1, "in_ωB97M-V": {"set_by": "the products' parting", "ΔH_kJ_per_mol": 459, "log10_of_the_prefactor_of_exp(−ΔH/RT)_per_s": 20.3}}, "300 °C": {"log10_of_the_rate_per_s": {"ωB97M-V": -21.4, "PBE0-D3(BJ)": -19.9, "r²SCAN-D4": -19.7, "ωB97M(2)": -20.5}, "spread_across_methods_in_powers_of_ten": 1.7, "in_ωB97M-V": {"set_by": "the products' parting", "ΔH_kJ_per_mol": 458, "log10_of_the_prefactor_of_exp(−ΔH/RT)_per_s": 20.3}}, "400 °C": {"log10_of_the_rate_per_s": {"ωB97M-V": -15.2, "PBE0-D3(BJ)": -13.9, "r²SCAN-D4": -13.7, "ωB97M(2)": -14.4}, "spread_across_methods_in_powers_of_ten": 1.5, "in_ωB97M-V": {"set_by": "the products' parting", "ΔH_kJ_per_mol": 456, "log10_of_the_prefactor_of_exp(−ΔH/RT)_per_s": 20.2}}}, "species": [{"species": "Mn(tfac)2", "name": "bis(trifluoroacetylacetonato)manganese", "formula": "C10H8F6MnO4", "spin": "sextet", "⟨S²⟩_in_ωB97M-V": 8.754, "spins_tried": ["doublet", "quartet", "sextet"], "electronic_energies_of_other_low_spins_over_this_one_kJ_per_mol": {"quartet": {"ωB97M-V": 101.8, "PBE0-D3(BJ)": 82.3, "r²SCAN-D4": 26.4, "ωB97M(2)": 70.8}}, "starts_relaxed": {"by the learned potential": 46, "by DFT, until clearly higher": 9}, "in_PBE0-D3(BJ)": {"bonds_to_the_centre": [{"ligand": "tfac", "count": 2, "binds": "by 2 of its 2 possible donor atoms", "distances_Å": {"Mn–O": [2.025, 2.027]}, "sum_of_those_bonds'_orders": 0.55, "ligand's_intrinsic_charge_e": -0.71}], "angles_degrees": {"O–Mn–O": [89, 120, 122]}, "centre's_charge_e": {"intrinsic": 1.42, "Bader": 1.55}, "centre's_intrinsic_spin_population": 4.76, "dipole_moment_D": 4.17, "highest_filled_level_eV": -6.88, "orbital_gap_eV": 4.4, "zero_point_energy_kJ_per_mol": 471.5, "entropy_at_298_K_J_per_mol_K": 673, "strongest_harmonic_infrared_bands_[cm⁻¹,km/mol]": [[1194, 465], [1333, 799], [1519, 485], [1584, 563], [1673, 1221]], "atoms_Å": "Mn 0.000 0.000 0.000; F -3.388 -4.076 0.613; C -2.114 -3.732 0.410; F -1.717 -4.304 -0.728; F -1.391 -4.250 1.404; C -1.903 -2.211 0.338; O -0.698 -1.895 0.151; C -3.004 -1.385 0.476; C -2.944 0.023 0.423; C -4.206 0.809 0.587; O -1.890 0.690 0.244; H -3.966 -1.846 0.633; H -4.094 1.484 1.438; H -5.079 0.177 0.735; H -4.352 1.433 -0.297; F 4.637 2.167 1.504; C 3.494 1.625 1.928; F 3.801 0.568 2.681; F 2.885 2.521 2.707; C 2.562 1.204 0.780; O 1.488 0.688 1.188; C 2.977 1.426 -0.521; C 2.214 1.091 -1.659; C 2.774 1.379 -3.016; O 1.074 0.557 -1.626; H 3.942 1.883 -0.674; H 2.078 2.024 -3.557; H 3.753 1.851 -2.976; H 2.841 0.444 -3.576"}}, {"species": "Mn(tfac)", "name": "(trifluoroacetylacetonato)manganese", "formula": "C5H4F3MnO2", "spin": "septet", "⟨S²⟩_in_ωB97M-V": 12.002, "spins_tried": ["singlet", "triplet", "quintet", "septet"], "electronic_energies_of_other_low_spins_over_this_one_kJ_per_mol": {"broken-symmetry quintet (a mixture of spins, with ⟨S²⟩ = 6.79 in ωB97M-V)": {"ωB97M-V": 31.6, "PBE0-D3(BJ)": 65.4, "r²SCAN-D4": 74.7, "ωB97M(2)": 62.1}}, "starts_relaxed": {"by the learned potential": 48, "by DFT, until clearly higher": 7}, "in_PBE0-D3(BJ)": {"bonds_to_the_centre": [{"ligand": "tfac", "count": 1, "binds": "by 2 of its 2 possible donor atoms", "distances_Å": {"Mn–O": [2.048, 2.051]}, "sum_of_those_bonds'_orders": 0.48, "ligand's_intrinsic_charge_e": -0.8}], "angles_degrees": {"O–Mn–O": [86]}, "centre's_charge_e": {"intrinsic": 0.8, "Bader": 0.8}, "centre's_intrinsic_spin_population": 5.78, "dipole_moment_D": 3.3, "highest_filled_level_eV": -5.03, "orbital_gap_eV": 2.66, "zero_point_energy_kJ_per_mol": 235.2, "entropy_at_298_K_J_per_mol_K": 459, "strongest_harmonic_infrared_bands_[cm⁻¹,km/mol]": [[1195, 240], [1219, 186], [1334, 378], [1586, 258], [1677, 561]], "atoms_Å": "Mn 0.000 0.000 0.000; F -4.332 0.838 -1.662; C -3.523 1.898 -1.698; F -4.257 2.978 -1.416; F -3.071 2.030 -2.946; C -2.348 1.700 -0.728; O -1.656 0.681 -0.995; C -2.172 2.614 0.294; C -1.127 2.522 1.235; C -1.017 3.561 2.306; O -0.256 1.611 1.243; H -2.866 3.434 0.375; H -1.801 4.312 2.244; H -1.056 3.070 3.280; H -0.041 4.044 2.231"}}, {"species": "tfac", "name": "the neutral radical of the trifluoroacetylacetonato ligand", "formula": "C5H4F3O2", "smiles": "CC(=O)C=C([O])C(F)(F)F", "spin": "doublet", "⟨S²⟩_in_ωB97M-V": 0.773}], "run_times": ["search over shapes, conformers and spins, with the learned potential OrbMol-v2, 3 runs (14 to 29 atoms): 53 to 291 s each on 4 vCPUs (AMD EPYC, Intel Xeon).", "PBE0-D3(BJ) relaxations and vibrations, in the DFT code (29 atoms): 9,619 s on 16 vCPUs (AMD EPYC).", "single points in four functionals, with PBE0's charges and bond orders, in the DFT code, 2 runs (29 atoms): 334 to 1,313 s each on 16 vCPUs (AMD EPYC).", "PBE0-D3(BJ) relaxations and vibrations, in the DFT code, 2 runs (14 to 15 atoms): 89 to 2,699 s each on 8 vCPUs (AMD EPYC).", "single points in four functionals, with PBE0's charges and bond orders, in the DFT code, 3 runs (14 to 15 atoms): 87 to 595 s each on 8 vCPUs (AMD EPYC).", "PBE0-D3(BJ) single points of the two unrelaxed fragments, in the DFT code (15 atoms): 28 s on 8 vCPUs (AMD EPYC)."]}